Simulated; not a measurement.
{"material": "amorphous Hf₇₆Ta₁₇Zr₇ oxide", "nominal_atomic_percent": {"Hf": 24.64, "O": 67.59, "Ta": 5.51, "Zr": 2.27}, "how_its_cells_were_made": "The learned potential PET-MAD-S 1.6 cooled 6 melts of about 101 atoms (starting temperature 4100 to 4500 K) at 90 to 99 K/ps, with its pressure corrected to DFT's, to 45% of their starting temperature, and then to 300 K in a few ps. VASP, in r²SCAN+rVV10 without spin, then relaxed each glass's atoms and volume at 0 K. Springs kept the hot anions from pairing. So fast a quench leaves more disorder than a real glass has, and the composition may really crystallise or unmix.", "cell": "Number 1 of 6. One cell's values scatter about the glass's.", "atoms_in_the_cell": {"Hf": 25, "O": 69, "Ta": 6, "Zr": 2}, "structure": {"method": "A learned potential's quench, last relaxed in r²SCAN+rVV10 by our DFT code.", "cubic_cell_side_angstrom": 10.76, "positions_angstrom": {"Hf": [[5.84, 10.37, 10.39], [8.23, 5.4, 3.3], [7.61, 4.37, 9.18], [0.35, 5.79, 5.89], [8.05, 3.36, 6.11], [5.4, 7.92, 2.05], [0.0, 5.02, 1.05], [10.74, 7.31, 8.87], [10.51, 2.62, 9.45], [5.34, 4.26, 0.68], [2.37, 2.65, 6.57], [1.19, 0.22, 3.29], [5.7, 7.04, 9.54], [0.64, 10.75, 7.43], [2.5, 5.74, 3.16], [2.66, 5.0, 9.25], [0.24, 3.33, 3.99], [1.91, 8.32, 1.28], [1.5, 8.53, 5.29], [8.92, 8.4, 3.58], [2.95, 8.64, 8.82], [8.49, 7.44, 0.53], [9.28, 10.47, 0.15], [3.47, 2.6, 3.09], [7.92, 6.96, 6.8]], "O": [[4.78, 6.05, 5.79], [9.6, 3.93, 2.44], [3.72, 6.74, 9.09], [6.6, 8.41, 0.14], [1.42, 6.33, 1.51], [6.04, 7.42, 7.41], [0.58, 5.34, 3.79], [5.6, 9.88, 6.03], [2.74, 0.95, 2.06], [7.87, 7.1, 4.85], [4.29, 0.93, 10.4], [9.16, 3.99, 10.53], [9.73, 1.67, 0.32], [7.2, 4.54, 1.8], [4.92, 1.21, 4.34], [9.86, 0.4, 8.81], [10.47, 7.67, 5.01], [0.97, 3.91, 5.86], [1.43, 10.55, 5.55], [6.92, 4.32, 4.46], [5.34, 6.34, 0.74], [0.86, 4.29, 10.05], [6.79, 3.0, 10.51], [9.56, 6.62, 2.25], [3.21, 3.79, 7.87], [7.81, 1.88, 3.31], [1.82, 1.91, 4.32], [3.27, 8.53, 6.64], [10.16, 9.97, 3.91], [1.32, 5.99, 7.88], [1.54, 7.77, 10.05], [7.72, 6.45, 9.5], [5.83, 3.02, 6.32], [1.43, 1.85, 10.35], [6.29, 0.73, 8.02], [10.36, 1.45, 3.08], [7.28, 7.24, 2.46], [7.55, 1.16, 5.96], [9.31, 4.82, 5.13], [1.79, 9.01, 3.33], [9.64, 0.05, 6.31], [9.71, 6.42, 7.37], [2.21, 6.65, 5.02], [3.64, 1.08, 6.89], [0.86, 1.99, 7.73], [3.46, 4.28, 0.2], [8.76, 2.96, 8.05], [7.71, 10.46, 9.59], [7.4, 5.01, 7.18], [7.64, 10.08, 3.9], [5.22, 2.4, 2.0], [9.64, 2.38, 5.26], [0.86, 10.18, 1.08], [3.46, 7.37, 2.27], [3.28, 9.28, 0.24], [4.4, 4.71, 3.19], [8.98, 9.12, 1.62], [5.67, 4.93, 9.44], [10.06, 6.35, 10.54], [0.84, 8.69, 7.5], [9.55, 8.67, 9.93], [1.89, 3.77, 2.51], [3.54, 3.43, 5.05], [5.13, 8.09, 4.1], [8.1, 8.99, 7.31], [4.92, 9.09, 9.08], [7.42, 0.66, 1.06], [5.38, 9.94, 1.74], [2.04, 10.47, 9.01]], "Ta": [[9.01, 0.71, 4.44], [4.96, 8.11, 5.93], [2.52, 0.48, 0.08], [8.15, 0.02, 7.69], [5.15, 4.44, 5.09], [5.38, 1.01, 6.33]], "Zr": [[6.19, 0.66, 2.84], [8.15, 2.68, 1.26]]}}, "density": {"method": "The volume that VASP's r²SCAN+rVV10 gave after the learned potential's quench.", "known_error": "It was 4% from the measured density (root mean square) in 45 oxide glasses and dense films.", "g_per_cm3": 9.11}, "thermal_conductivity": {"method": "Calculated by the harmonic theory of Allen and Feldman, in r²SCAN+rVV10 without spin, by our plane-wave PAW DFT code. That relaxed the cell's atoms again at its volume, to 0.003 eV/Å, and found its force constants by perturbation theory, at 500 eV and Γ. They were interpolated to 4×4×4 wavevectors, with the long-ranged forces of the Born charges. A mode's diffusivity sums its couplings to the others by the heat flux, and we gave that sum's delta function a Gaussian's standard deviation of 1.1 meV, which is four spacings of the lower half of the modes. The modes have Bose–Einstein statistics, and the structure is frozen at every temperature. Anharmonicity, the long free paths of sound waves, any electrons' heat and a film's interfaces are left out.", "known_error": "It usually reads low, and it failed its check on films. For about 55 bulk oxide glasses at room temperature, it gave a median 0.8 of the measured value, and 0.65 to 1.1 for eight in ten. About a quarter of those were measured as diffusivities, which we multiplied by our own heat capacities. For 19 oxide and nitride films the median was 0.8 too, but that range was 0.5 to 1.6, and it predicted the changes between one laboratory's films no better than assuming none. In–Zn and In–Ga–Zn oxides read 0.45 to 0.75, and no oxide of Hf or Zr could be checked. Other temperatures are nearly unchecked, and the cold values can be much lower still, as Si₃N₄'s was at 100 K.", "at_300_k_w_per_m_k": 0.887, "along_x_y_and_z_at_300_k_w_per_m_k": [0.837, 0.964, 0.86], "by_temperature_w_per_m_k": {"100 K": 0.44, "150 K": 0.604, "200 K": 0.729, "250 K": 0.821, "300 K": 0.887, "400 K": 0.971, "500 K": 1.02, "600 K": 1.05}}, "dielectric_response": {"method": "Perturbation theory in r²SCAN+rVV10 by our DFT code, on a shifted 2×2×2 mesh, with the ions' part from the harmonic modes at Γ. One soft mode can dominate that part in a cell.", "known_error": "These weren't themselves checked against measurements. In 356 oxide cells both constants were a median 2% above those of a method in VASP, whose static constant erred by about 25% against measured oxides. That one was 1.6 to 1.8 times too high for five of nine films with much La or Zr, and only 0.4 to 0.6 of the four highest measured constants, those of Nb₂O₅, SrTa₂O₆, LaLuO₃ and a bismuth borate.", "electronic_dielectric_constant": 4.52, "static_dielectric_constant": 25.3, "mean_born_charges_e": {"Hf": 5.11, "O": -2.51, "Ta": 5.84, "Zr": 5.15}}, "run_times": ["r²SCAN+rVV10 relaxation, perturbation theory with a field and Allen–Feldman sums in our DFT code (102 atoms): 759 s on 16 vCPUs (AMD EPYC)."]}